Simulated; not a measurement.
{"title": "A matched pair for the selective deposition of Mo: MoCl₅, with Si(nPr)(OMe)₃ as the inhibitor, on Co(0001) and on SiO₂", "precursor": "MoCl₅ [molybdenum pentachloride]", "inhibitor": "Si(nPr)(OMe)₃ [trimethoxy(propyl)silane]", "co-reactant": "H₂ [hydrogen]", "series": ["Selective deposition: MoCl₅ [molybdenum pentachloride], after Si(nPr)(OMe)₃ [trimethoxy(propyl)silane], on two surfaces. The first is each member in turn, and the second is amorphous SiO₂ with 4.1 OH per nm²", "Selective deposition: MoCl₅ [molybdenum pentachloride], after each inhibitor, on two surfaces. The first is bare Co(0001), and the second is amorphous SiO₂ with 4.1 OH per nm²"], "method": "Plane-wave PAW DFT, on periodic slabs. Learned potentials quenched any glass and proposed the poses and paths, and r²SCAN+rVV10 refined the lowest, so it gives the structures, bond lengths and charges. The other functionals' energies are single points on those structures, with hybrids only where the slab has a gap. A lower pose or path may exist, and only a few sorts of first reaction were searched. On a layer those were up to three sorts at what is left of the surface, and one attack on the inhibitor.", "known_errors": "Such calculations failed our test of whether they predict a measured selectivity. A kinetic rule, which we fixed beforehand, turned their energies into a call of growth on one surface, on the other, or with no selectivity. It was right for 22 of 50 published cases (44%), where always saying “no selectivity” is right for 25. Of the 25 selective cases it got 6 and had 3 backwards, and it called 9 of the other 25 selective. Where all the functionals agreed it was right for 19 of 38. On 24 further cases it got 11, as does that same guess. This tests the slabs, the energies and that rule together, and says nothing of any one energy's accuracy. The simpler comparisons of rates that are given here weren't tested themselves, and neither they nor the methods' agreement should be read as a forecast of whether or where a film grows. Each surface is one small, ideal patch, which is taken to stay as it is. A rate is that of the most reactive site that was found, however scarce, so a face with few such sites can seem as reactive as one with many. Steps, grain boundaries, dirt, later reactions, the precursor's decomposition in the gas and the growth of nuclei are left out, so a ratio of first steps' rates isn't a film's selectivity. This method's transition states missed our check against measurements: r²SCAN+rVV10 put 18 of 19, mostly of small molecules on silicon and metals, lower against the gas than experiments do, and was off by 0.38 eV on average (76% of their mean size, or 3.7 decades in a rate at 250 °C), and rev-vdW-DF2 by 0.30 eV (59%). A second check judged r²SCAN+rVV10's mean errors by pass marks that we fixed beforehand. Its measurements are mostly of small molecules, and its desorptions mostly of weakly bound ones, near 200 K. The 55 free-energy barriers to desorption from metals were 22% off, mostly too high, which passes, but is no better than guessing one value for all (rev-vdW-DF2 was 30% off, mostly too low, and misses). Without Au and Ag r²SCAN+rVV10's error is 32%, which would miss. The 31 on bare oxides and graphite were 18% off, which passes (rev-vdW-DF2 was 29% off, and misses). The 20 prefactors of desorption were 1.5 decades off, mostly too high, which only just passes, but is no better than guessing one value for all. The 16 free-energy barriers to a first reaction on metals were 26% off, mostly too low, which misses (rev-vdW-DF2 was 26% off, mostly too low, and misses). The 14 free-energy barriers to a layer's decomposition on metals were 51% off, mostly too high, which misses, and is no better than guessing one value for all (rev-vdW-DF2 was 50% off, and misses). The worst was four times too high, in a perfect layer that left its fragments no free site, and 3 more layers gave no value. The 10 chances that a precursor reacts at a collision were 4.2 decades off, too high in 8, which misses, and is no better than guessing one value for all (rev-vdW-DF2 was 4.0 decades off, too high in 8, and misses). About half of those references are our estimates from the dose that saturates a face, whereas the calculation is for its best site. The 12 chances that H₂ or CH₄ reacts at a collision with a metal were 1.6 decades off, too high in 12, which passes (rev-vdW-DF2 was 1.0 decades off, too high in 10, and passes). The 43 full layers' densities were 27% off, which misses. On metals the outcome was right for 42 of 43 molecules that react on heating, and 18 of 27 that leave whole, which misses. Another 5 of its slowest cases hadn't ended. No rate was checked for a precursor of Mo, Ru or Hf, on a native oxide, or for any precursor on a layer. The SiO₂ slab isn't in its lowest form. The values here count from the slab as it was prepared, unless they say otherwise.", "definitions": "Energies are electronic ones, in eV, with no zero-point term. A binding energy, a top and a reaction energy count from the surface and the molecule apart, and are negative where they lie lower. A reaction's top is its highest saddle, or what stands in for one, and its products may lie higher still. Its barrier is that top above the whole molecule's bound state, as it's given. No barrier was searched between that state and the gas or a path's start, so the desorption barrier is taken as the binding's size. A reaction's values are those of the site where its path was followed, and its product may lie lower at another. A table of the fastest reaction's rates takes each method's own fastest at each temperature. But on a layer each reaction's way in from the gas was followed too, and gives the top where it's the harder step. A layer's loss counts from the intact layer, with any co-reactant apart. It's that of one of the better-held molecules, so a weaker one may go sooner, and the last ones later. A method that has no value for it is given r²SCAN+rVV10's in the fates. Those and the uptakes are a freshly dosed layer's, before any co-reactant. A star marks what is bound to the surface, and ·H a molecule or ligand that has taken up a hydrogen.", "rates": {"about": "Rates are by transition-state theory, from each named method's energies on r²SCAN+rVV10's structures, with a value for each temperature. The spread is the range of the methods' logarithms. rev-vdW-DF2 and optB88-vdW are close kin, so their agreement shows little. Gases are ideal, with their translation, rigid rotation, symmetry number and spin. Calculated vibrations are r²SCAN+rVV10's harmonic ones, of the whole molecule and of the surface's light atoms that it engages. A small imaginary one counts as real, and any under 50 cm⁻¹ is raised to that. Vibrations from the clean face are r²SCAN+rVV10's harmonic ones for the same sort of state without the inhibitor, so they leave out any entropy that crowding takes. Estimated vibrations come from a rule of ours, which turns a gas's rigid motions into soft vibrations and is fitted to calculated ones, so their prefactors are only typical ones. On 919 calculated states, most of them outside that fit, it misses the free energy's thermal part by 12% on average (about 13-fold in a rate at 280 °C), and by far more with bulky ligands, so it's shifted to match a like calculated state where there is one. Every site is taken to cover 0.2 nm², to match the calculated one, to ignore its neighbours and to trap each molecule that strikes it while it's empty. Desorption follows from that by detailed balance. “At once” marks a constant over kT/h, about 10¹³ s⁻¹, where this theory fails and no spread is given. A reaction's rate is how fast an unreacted site is converted for good, if that were its only reaction. A product can fall back until its by-product leaves, or until a further step uses it up, which is assumed to take a second. Only the time that a site spends unreacted is counted, so a rate can exceed that step's. A reaction with no barrier, whose product lies below the bound molecule, is taken straight from the gas, with no wait as that molecule, so its rate is an upper limit. A layer's group that leaves as a molecule counts as lost only once it's in the gas. An H atom that splits off an arriving molecule on a metal is assumed not to return. The rate includes the wait for a molecule, so it can't exceed the collisions, and methods that all reach that limit may still differ on the barrier. Tunnelling, other conformers and a weakly bound molecule's free gliding are left out, so the spread isn't the whole error. These are single steps on an ideal face, and not rates of growth.", "celsius": [250, 400, 550], "pressures_Pa": {"precursor": 10, "inhibitor": 100, "co-reactant": 100}}, "surfaces": {"Co(0001)": {"is": "bare Co(0001)", "work_function_eV": {"r²SCAN+rVV10": 5.11}}, "SiO₂": {"is": "amorphous SiO₂ with 4.1 OH per nm²", "note": "This is one patch of 1.5 nm² of one glass, whose sites differ from each other and from other patches'. It has strained small rings, and hollows about 5 Å deep.", "slab's_band_edges_from_the_vacuum_eV": {"r²SCAN+rVV10": {"highest_filled": -8.15, "lowest_empty": -1.93}, "HSE06-D3(BJ)": {"highest_filled": -9.09, "lowest_empty": -1.75}}}}, "precursor_on_the_clean_surfaces": {"Co(0001)": {"cell": "0.84 nm², 64 atoms before the gas, 3×3 k-points and 510 eV", "doubts": ["Some of these results are doubtful; see the notes after them."], "whole_molecule": {"held_by": "3 bonds between its Mo and the face's Co and 10 bonds between its Cl and the face's Co", "shortest_distances_Å": {"its Mo to the face's Co": 2.64, "its Cl to the face's Co": 2.32}, "its_most_stretched_bond": "Mo–Cl, by 22%", "bader_charge_of_the_bound_molecule_e": -1.38, "binding_energy_eV": {"r²SCAN+rVV10": -4.72, "rev-vdW-DF2": -3.93, "optB88-vdW": -3.9, "spread": "0.82 eV (17%)"}, "vibrations": "calculated", "desorption": {"log10_prefactor_per_second_at_400_C": 17.1, "log10_rate_constant_per_second": {"r²SCAN+rVV10": [-27.1, -17.2, -11.0], "rev-vdW-DF2": [-19.4, -11.3, -6.1], "optB88-vdW": [-19.2, -11.0, -5.9], "spread": [7.9, 6.2, 5.1]}}}, "fastest_reaction_by_r²SCAN+rVV10_at_400_C": {"equation": "MoCl₅ → MoCl₄* + Cl*", "doubts": ["Some of these results are doubtful; see the notes after them."], "sort": "scission of its Mo–Cl bond", "bader_charge_of_the_gas's_atoms_at_its_end_e": -1.61, "vibrations": "calculated", "notes_on_the_results": {"doubts": ["No barrier was found on the path to its product, so its rate is an upper limit.", "Its reaction energy is that of a lower form of the product, to which no way was calculated."]}}, "log10_rate_of_the_fastest_reaction_per_site_per_second": {"r²SCAN+rVV10": [4.1, 4.1, 4.0], "rev-vdW-DF2": [4.1, 4.1, 4.0], "optB88-vdW": [4.1, 4.1, 4.0], "spread": [0.0, 0.0, 0.0]}, "notes_on_the_results": {"doubts": ["The bound molecule has a bond far longer than in the gas (Mo–Cl, by 22%), so it's only loosely called whole."]}}, "SiO₂": {"whole_molecule": {"held_by": "1 bond between its Mo and the face's O and 1 hydrogen bond between its Cl and the face's H", "shortest_distances_Å": {"its Mo to the face's O": 2.28, "its Cl to the face's H": 2.11}, "bader_charge_of_the_bound_molecule_e": -0.04, "binding_energy_eV": {"r²SCAN+rVV10": -1.08, "rev-vdW-DF2": -0.9, "optB88-vdW": -1.18, "HSE06-D3(BJ)": -1.15, "spread": "0.28 eV (26%)"}, "vibrations": "calculated", "desorption": {"log10_prefactor_per_second_at_400_C": 17.6, "log10_rate_constant_per_second": {"r²SCAN+rVV10": [8.3, 10.4, 11.7], "rev-vdW-DF2": [10.0, 11.7, 12.8], "optB88-vdW": [7.4, 9.7, 11.1], "HSE06-D3(BJ)": [7.6, 9.9, 11.3], "spread": [2.6, 2.0, 1.7]}}}, "fastest_reaction_by_r²SCAN+rVV10_at_400_C": {"equation": "O–H* + MoCl₅ → O–MoCl₄* + HCl", "doubts": ["Some of these results are doubtful; see the notes after them."], "sort": "exchange of its Cl with the face's O–H", "lengths_at_its_top_Å": {"O–H, parting": 1.83, "H–Cl, forming": 1.31, "Mo–O, forming": 1.96}, "barrier_eV": {"r²SCAN+rVV10": 0.66, "rev-vdW-DF2": 0.6, "optB88-vdW": 0.56, "HSE06-D3(BJ)": 0.64, "spread": "0.10 eV (15%)"}, "top_eV": {"r²SCAN+rVV10": -0.41, "rev-vdW-DF2": -0.31, "optB88-vdW": -0.62, "HSE06-D3(BJ)": -0.51, "spread": "0.31 eV (76%)"}, "reaction_energy_with_the_by_product_in_the_gas_eV": {"r²SCAN+rVV10": -0.2, "rev-vdW-DF2": -0.15, "optB88-vdW": -0.4, "HSE06-D3(BJ)": -0.35, "spread": "0.25 eV (125%)"}, "the_same_with_the_product_settled_to_a_lower_form_which_the_rates_do_not_use_eV": {"r²SCAN+rVV10": -0.67, "rev-vdW-DF2": -0.5, "optB88-vdW": -0.65, "HSE06-D3(BJ)": -0.72, "spread": "0.22 eV (33%)"}, "desorption_barrier_of_the_by_product_eV": {"r²SCAN+rVV10": 0.34, "rev-vdW-DF2": 0.31, "optB88-vdW": 0.4, "HSE06-D3(BJ)": 0.37, "spread": "0.09 eV (26%)"}, "vibrations": "calculated", "log10_prefactor_per_second_at_400_C": 13.3, "notes_on_the_results": {"doubts": ["Another proposed path, which might be lower, came to nothing in DFT."]}}, "log10_rate_of_the_fastest_reaction_per_site_per_second": {"r²SCAN+rVV10": [3.1, 2.3, 1.8], "rev-vdW-DF2": [2.2, 1.6, 1.2], "optB88-vdW": [4.1, 3.7, 3.1], "HSE06-D3(BJ)": [3.8, 3.0, 2.4], "spread": [1.9, 2.1, 1.9]}, "other_reactions": [{"equation": "MoCl₅ → MoCl₄* + Cl*", "no_result": "DFT followed it, but its top, its product or its rate was unsound, so its values are left out. As calculated it wasn't clearly faster than those that are given, though it might be."}]}}, "inhibitor_on_the_clean_surfaces": {"Co(0001)": {"cell": "1.47 nm², 112 atoms before the gas, 3×3 k-points and 540 eV", "whole_molecule": {"held_by": "2 bonds between its O and the face's Co", "shortest_distances_Å": {"its O to the face's Co": 2.17}, "bader_charge_of_the_bound_molecule_e": -0.06, "binding_energy_eV": {"r²SCAN+rVV10": -1.5, "rev-vdW-DF2": -1.16, "optB88-vdW": -1.34, "spread": "0.34 eV (23%)"}, "vibrations": "calculated", "desorption": {"log10_prefactor_per_second_at_400_C": 19.6, "log10_rate_constant_per_second": {"r²SCAN+rVV10": [6.2, 9.2, 11.1], "rev-vdW-DF2": [9.4, 11.7, 13.1], "optB88-vdW": [7.8, 10.4, 12.1], "spread": [3.2, 2.5, 2.0]}}}, "fastest_reaction_by_r²SCAN+rVV10_at_400_C": {"equation": "Si(nPr)(OMe)₃ → C₆H₁₅O₃Si* + H*, by C–H scission", "doubts": ["Some of these results are doubtful; see the notes after them."], "sort": "scission of one of its C–H bonds", "lengths_at_its_top_Å": {"C–H, parting": 1.62}, "bader_charge_of_the_gas's_atoms_at_its_end_e": -0.79, "barrier_eV": {"r²SCAN+rVV10": 0.85, "rev-vdW-DF2": 0.79, "optB88-vdW": 0.91, "spread": "0.12 eV (14%)"}, "top_eV": {"r²SCAN+rVV10": -0.66, "rev-vdW-DF2": -0.37, "optB88-vdW": -0.42, "spread": "0.29 eV (44%)"}, "vibrations": "calculated", "log10_prefactor_per_second_at_400_C": 12.7, "notes_on_the_results": {"doubts": ["By r²SCAN+rVV10 at 400 °C its H could return within a second, so its rate holds only if that H is carried off.", "Its reaction energy is that of a lower form of the product, to which no way was calculated."]}}, "log10_rate_of_the_fastest_reaction_per_site_per_second": {"r²SCAN+rVV10": [4.7, 3.4, 2.5], "rev-vdW-DF2": [2.2, 1.3, 0.7], "optB88-vdW": [2.7, 1.7, 1.0], "spread": [2.5, 2.1, 1.8]}, "other_reactions": [{"equation": "Si(nPr)(OMe)₃ → Si(nPr)(OMe)₂* + OMe*", "doubts": ["Some of these results are doubtful; see the notes after them."], "r²SCAN+rVV10": {"top_eV": -0.73}, "notes_on_the_results": {"doubts": ["At 400 °C its product mostly falls back.", "Another proposed path, which might be lower, came to nothing in DFT.", "A stretch of its way has no located saddle, and a higher one may lie there.", "Its reaction energy is that of a lower form of the product, to which no way was calculated."]}}]}, "SiO₂": {"whole_molecule": {"held_by": "2 hydrogen bonds between its O and the face's H", "shortest_distances_Å": {"its O to the face's H": 1.68}, "bader_charge_of_the_bound_molecule_e": 0.07, "binding_energy_eV": {"r²SCAN+rVV10": -1.42, "rev-vdW-DF2": -1.36, "optB88-vdW": -1.7, "HSE06-D3(BJ)": -1.54, "ωB97M-V": -1.47, "spread": "0.34 eV (24%)"}, "vibrations": "calculated", "desorption": {"log10_prefactor_per_second_at_400_C": 20.3, "log10_rate_constant_per_second": {"r²SCAN+rVV10": [7.8, 10.6, 12.4], "rev-vdW-DF2": [8.5, 11.1, 12.8], "optB88-vdW": [5.2, 8.5, 10.7], "HSE06-D3(BJ)": [6.7, 9.7, 11.6], "ωB97M-V": [7.4, 10.3, 12.1], "spread": [3.3, 2.6, 2.1]}}}, "fastest_reaction_by_r²SCAN+rVV10_at_400_C": {"equation": "O–H* + Si(nPr)(OMe)₃ → O–Si(nPr)(OMe)₂* + MeOH", "sort": "exchange of its OMe with the face's O–H", "lengths_at_its_top_Å": {"O–H, parting": 1.36, "Si–O, parting": 1.78, "H–O, forming": 1.08, "Si–O, forming": 2.09}, "barrier_eV": {"r²SCAN+rVV10": 1.37, "rev-vdW-DF2": 1.32, "optB88-vdW": 1.45, "HSE06-D3(BJ)": 1.47, "ωB97M-V": 1.46, "spread": "0.15 eV (11%)"}, "top_eV": {"r²SCAN+rVV10": -0.06, "rev-vdW-DF2": -0.04, "optB88-vdW": -0.26, "HSE06-D3(BJ)": -0.07, "ωB97M-V": -0.01, "spread": "0.25 eV"}, "reaction_energy_with_the_by_product_in_the_gas_eV": {"r²SCAN+rVV10": -0.9, "rev-vdW-DF2": -0.85, "optB88-vdW": -1.02, "HSE06-D3(BJ)": -1.0, "ωB97M-V": -0.91, "spread": "0.17 eV (19%)"}, "desorption_barrier_of_the_by_product_eV": {"r²SCAN+rVV10": 0.4, "optB88-vdW": 0.43, "HSE06-D3(BJ)": 0.33, "ωB97M-V": 0.39}, "vibrations": "calculated", "log10_prefactor_per_second_at_400_C": 12.0}, "log10_rate_of_the_fastest_reaction_per_site_per_second": {"r²SCAN+rVV10": [-3.2, -3.2, -3.2], "rev-vdW-DF2": [-3.3, -3.3, -3.3], "optB88-vdW": [-1.6, -1.7, -2.0], "HSE06-D3(BJ)": [-3.0, -3.1, -3.1], "ωB97M-V": [-3.6, -3.6, -3.5], "spread": [2.0, 1.9, 1.5]}}}, "inhibitor_layers": {"SiO₂": {"form": "a layer of SiC₅H₁₃O₂ from Si(nPr)(OMe)₃, held by Si–O bonds, in place of some of the face's H (Si(nPr)(OMe)₃ + H* → SiC₅H₁₃O₂* + CH₄O)", "molecules_in_the_cell": 4, "molecules_per_nm2": 2.8, "height_Å": 4.7, "bonds_to_the_face": {"Si–O": {"for_each_molecule": 1.0, "mean_Å": 1.64}}, "hydrogen_bonds": {"the face's O–H to its O": {"for_each_molecule": 0.2, "mean_Å": 1.66}}, "share_of_the_face_hidden_from_above": 0.97, "widest_opening_from_above_Å": 0.7, "widest_opening_with_one_missing_Å": 4.2, "face's_protons_left_in_the_cell": {"O–H": 2}, "loss_by_heat": {"equation": "C₅H₁₃O₂Si* + H* → C₃H₈ + C₂H₆O₂Si*", "doubts": ["The step C₅H₁₃O₂Si* + H* → C₃H₈ + C₂H₆O₂Si* uses up a cell's 2 remaining acidic H, so by itself it can take at most 2 of its 4 molecules, and only thins the layer.", "Some of these results are doubtful; see the notes after them."], "top_eV": {"r²SCAN+rVV10": 2.6, "rev-vdW-DF2": 2.54, "optB88-vdW": 2.65, "HSE06-D3(BJ)": 2.67, "ωB97M-V": 2.79, "spread": "0.25 eV (10%)"}, "reaction_energy_with_the_by_product_in_the_gas_eV": {"r²SCAN+rVV10": -0.63, "rev-vdW-DF2": -0.66, "optB88-vdW": -0.49, "HSE06-D3(BJ)": -0.66, "ωB97M-V": -0.55, "spread": "0.17 eV (27%)"}, "vibrations": "calculated", "log10_rate_per_molecule_per_second": {"r²SCAN+rVV10": [-11.5, -6.1, -2.7], "rev-vdW-DF2": [-10.9, -5.7, -2.3], "optB88-vdW": [-11.9, -6.5, -3.0], "HSE06-D3(BJ)": [-12.1, -6.6, -3.1], "ωB97M-V": [-13.3, -7.5, -3.8], "spread": [2.4, 1.8, 1.5]}, "notes_on_the_results": {"doubts": ["A stretch of its way has no located saddle, and a higher one may lie there.", "The step C₅H₁₃O₃Si* + H* → C₅H₁₄O₃Si uses up a cell's 2 remaining acidic H, so by itself it can take at most 2 of its 4 molecules, and only thins the layer.", "The layer is crowded, in that its weakest molecule gains 0.3 eV less than a lone one in r²SCAN+rVV10. Any one molecule's loss can relieve that, so a fast loss may only thin the layer."]}}, "loss_by_H₂": {"equation": "C₅H₁₃O₂Si* + H₂ → C₅H₁₄O₂Si + H*", "doubts": ["Some of these results are doubtful; see the notes after them."], "top_eV": {"r²SCAN+rVV10": 2.55, "rev-vdW-DF2": 2.5, "optB88-vdW": 2.57, "HSE06-D3(BJ)": 2.55, "ωB97M-V": 2.64, "spread": "0.14 eV (5%)"}, "reaction_energy_with_the_by_product_in_the_gas_eV": {"r²SCAN+rVV10": 2.1, "rev-vdW-DF2": 1.87, "optB88-vdW": 2.33, "HSE06-D3(BJ)": 1.99, "ωB97M-V": 2.19, "spread": "0.46 eV (22%)"}, "vibrations": "calculated", "log10_rate_per_molecule_per_second": {"r²SCAN+rVV10": [-22.1, -16.5, -12.9], "rev-vdW-DF2": [-21.6, -16.1, -12.6], "optB88-vdW": [-22.2, -16.6, -13.0], "HSE06-D3(BJ)": [-22.1, -16.5, -12.9], "ωB97M-V": [-22.9, -17.1, -13.5], "spread": [1.3, 1.0, 0.9]}, "notes_on_the_results": {"doubts": ["This is of H₂'s binding. No bound state of the whole molecule was found.", "The layer is crowded, in that its weakest molecule gains 0.3 eV less than a lone one in r²SCAN+rVV10. Any one molecule's loss can relieve that, so a fast loss may only thin the layer."]}}, "notes_on_the_results": {"doubts": ["By r²SCAN+rVV10 this form wouldn't be taken up in 100 s at 100 Pa and then stay for a second, between 100 and 300 °C, so the layer may not form."]}}}, "precursor_on_a_full_layer": {"SiO₂": {"note": "These take the layer as given, though r²SCAN+rVV10 doesn't show it to stay at 250 or 400 or 550 °C.", "not_searched": ["The clean face's reaction MoCl₅ → MoCl₄* + Cl* wasn't searched here."], "whole_molecule": {"held_by": "no bond or hydrogen bond, going by distances", "shortest_distances_Å": {"its Cl to an inhibitor's H": 2.76}, "height_of_its_Mo_above_the_undisturbed_layer's_highest_heavy_atom_Å": 1.6, "bader_charge_of_the_bound_molecule_e": -0.02, "binding_energy_eV": {"r²SCAN+rVV10": -0.54, "rev-vdW-DF2": -0.48, "optB88-vdW": -0.68, "HSE06-D3(BJ)": -0.62, "spread": "0.20 eV (37%)"}, "vibrations": "estimated", "desorption": {"log10_rate_constant_per_second": {"r²SCAN+rVV10": [12.7, "at once", "at once"], "rev-vdW-DF2": ["at once", "at once", "at once"], "optB88-vdW": [11.4, 12.6, "at once"], "HSE06-D3(BJ)": [11.9, 13.0, "at once"]}}}, "log10_rate_of_the_fastest_reaction_per_site_per_second": {"r²SCAN+rVV10": [-18.3, -14.4, -11.8], "rev-vdW-DF2": [-19.6, -15.4, -12.7], "optB88-vdW": [-17.2, -13.5, -11.1], "HSE06-D3(BJ)": [-19.8, -15.5, -12.7], "spread": [2.6, 2.0, 1.6]}, "other_reactions": [{"equation": "O–H* + MoCl₅ → O–MoCl₄* + HCl", "doubts": ["Its way in between the inhibitors wasn't followed all the way from the gas, and may have a higher point."], "r²SCAN+rVV10": {"top_eV": 2.46, "reaction_energy_with_the_by_product_in_the_gas_eV": 1.54}, "notes_on_the_results": {"doubts": ["In DFT its products didn't keep the equation's bonds while they lay together on the surface, so only their energy apart is given."]}}]}}, "precursor_on_a_layer_with_one_molecule_missing": {"Co(0001)": {"note": "These take the layer as given, though r²SCAN+rVV10 doesn't show it to stay at 400 or 550 °C.", "cell": "1.47 nm², with 137 atoms in the slab and its layer, 2×2 k-points and a cutoff of 540 eV", "whole_molecule": {"held_by": "bonding of its Mo to the face's Co and bonding of its Cl to the face's Co", "shortest_distances_Å": {"its Cl to the face's Co": 2.36, "its Mo to the face's Co": 2.57}, "height_of_its_Mo_above_the_undisturbed_layer's_highest_heavy_atom_Å": -1.8, "bader_charge_of_the_bound_molecule_e": -1.59, "binding_energy_eV": {"r²SCAN+rVV10": -4.92, "rev-vdW-DF2": -4.26, "optB88-vdW": -4.27, "spread": "0.66 eV (13%)"}, "vibrations": "estimated", "desorption": {"log10_prefactor_per_second_at_400_C": 17.9, "log10_rate_constant_per_second": {"r²SCAN+rVV10": [-28.2, -17.9, -11.4], "rev-vdW-DF2": [-21.8, -12.9, -7.3], "optB88-vdW": [-22.0, -13.0, -7.4], "spread": [6.4, 5.0, 4.1]}}}, "fastest_reaction_by_r²SCAN+rVV10_at_400_C": {"equation": "[C₃H₉O₃Si]* + MoCl₅ → Cl* + [C₃H₉O₃Si]MoCl₄*, where the inhibitor's group is in square brackets, and the product has changes beyond this equation (2 more Cl parted from the Mo)", "doubts": ["Its way in between the inhibitors wasn't followed all the way from the gas, and may have a higher point.", "Some of these results are doubtful; see the notes after them."], "sort": "an attack at the O that anchors the inhibitor, with a ligand going to the face's Co", "vibrations": "estimated", "notes_on_the_results": {"doubts": ["No barrier was found on the path to its product, so its rate is an upper limit.", "That nothing hinders its way from the gas is the learned potential's finding alone.", "Other bonds changed too, or an inhibitor was pushed up, and the energies include that."]}}, "log10_rate_of_the_fastest_reaction_per_site_per_second": {"r²SCAN+rVV10": [4.1, 4.1, 4.0], "rev-vdW-DF2": [4.1, 4.1, 4.0], "optB88-vdW": [4.1, 4.1, 4.0], "spread": [0.0, 0.0, 0.0]}, "other_reactions": [{"equation": "MoCl₅ → MoCl₄* + Cl*, where the product has changes beyond this equation (2 more Cl parted from the Mo)", "doubts": ["Some of these results are doubtful; see the notes after them."], "r²SCAN+rVV10": {"top_eV": -4.88}, "notes_on_the_results": {"doubts": ["At 400 °C its product mostly falls back.", "Its saddle wasn't followed down to the reactants and the products.", "Other bonds changed too, or an inhibitor was pushed up, and the energies include that."]}}]}, "SiO₂": {"note": "These take the layer as given, though r²SCAN+rVV10 doesn't show it to stay at 250 or 400 or 550 °C.", "not_searched": ["The clean face's reaction MoCl₅ → MoCl₄* + Cl* wasn't searched here."], "whole_molecule": {"held_by": "bonding of its Mo to the face's O", "shortest_distances_Å": {"its Mo to the face's O": 2.37}, "height_of_its_Mo_above_the_undisturbed_layer's_highest_heavy_atom_Å": -2.2, "bader_charge_of_the_bound_molecule_e": -0.08, "binding_energy_eV": {"r²SCAN+rVV10": -1.16, "rev-vdW-DF2": -0.99, "optB88-vdW": -1.34, "HSE06-D3(BJ)": -1.22, "spread": "0.35 eV (30%)"}, "vibrations": "estimated", "desorption": {"log10_prefactor_per_second_at_400_C": 18.0, "log10_rate_constant_per_second": {"r²SCAN+rVV10": [7.3, 9.7, 11.2], "rev-vdW-DF2": [8.9, 10.9, 12.2], "optB88-vdW": [5.5, 8.3, 10.1], "HSE06-D3(BJ)": [6.7, 9.2, 10.8], "spread": [3.4, 2.6, 2.1]}}}, "fastest_reaction_by_r²SCAN+rVV10_at_400_C": {"equation": "O–H* + MoCl₅ → O–MoCl₄* + HCl", "sort": "exchange of its Cl with the face's O–H", "lengths_at_its_top_Å": {"O–H, parting": 1.52, "H–Cl, forming": 1.36, "Mo–O, forming": 1.9}, "barrier_eV": {"r²SCAN+rVV10": 1.03, "rev-vdW-DF2": 1.06, "optB88-vdW": 1.04, "HSE06-D3(BJ)": 1.06, "spread": "0.03 eV (3%)"}, "top_eV": {"r²SCAN+rVV10": -0.13, "rev-vdW-DF2": 0.07, "optB88-vdW": -0.31, "HSE06-D3(BJ)": -0.16, "spread": "0.38 eV (292%)"}, "vibrations": "calculated and from the clean face and estimated", "log10_prefactor_per_second_at_400_C": 13.2}, "log10_rate_of_the_fastest_reaction_per_site_per_second": {"r²SCAN+rVV10": [0.1, -0.1, -0.3], "rev-vdW-DF2": [-1.8, -1.6, -1.5], "optB88-vdW": [1.8, 1.2, 0.8], "HSE06-D3(BJ)": [0.4, 0.1, -0.1], "spread": [3.6, 2.8, 2.3]}, "other_reactions": [{"equation": "O–[C₅H₁₃O₂Si]* + MoCl₅ → O–MoCl₄* + [C₅H₁₃O₂Si]Cl, where the inhibitor's group is in square brackets", "r²SCAN+rVV10": {"top_eV": 1.29}}]}}, "comparison": {"about": "These are calculated steps on ideal slabs, and no forecast of whether or where a film grows, even where the methods agree. A rule that we built on such steps called 22 of 50 published cases of selective deposition rightly (44%), where always saying “no selectivity” gets 25. What follows comes from the same states as the rates above. The precursor's uptake is how often an empty site gains it for at least a second. Where the bound molecule stays that long, every collision is assumed to count, less any that a calculated saddle before that state turns back. Otherwise it's the collisions times the chance of its likeliest reaction that leaves its central atom there. It has a range where a product can fall back or carry that atom off, or where the whole molecule, if it ignored its neighbours, would fill most sites but leaves within a second, as the further step that uses that state up takes a second or no time. Where r²SCAN+rVV10 has a by-product leave within that second, its calculated exit is the further step, and gives no range. By our own criterion the inhibitor stays where a lone molecule takes the layer's form within 100 s at 100 Pa, and then can't return to the gas within a second. A form that loses an H to a metal, or an acidic one to a bare metallic nitride's N or a metal's adsorbed O (whose hop to the metal is assumed), stays instead unless it's over 0.2 eV uphill in free energy, with that H adsorbed or gone as H₂ at 0.1 Pa, and always where we lack the H's energy. The layer is then taken to be complete, unless heat removes one of its molecules, or takes one over the top of a scission on a metal (other than a β hydrogen's), within a second, which may only thin it, and the precursor then has no rate. Nor has it where a form that wouldn't last crosses such a top, or loses one of two fragments other than H, sooner than it returns to the gas. Otherwise, where no form stays the surface is taken to be clean, though a few molecules may still break there, and where only another form does, whose layer wasn't calculated, the precursor has no rate. A layer is full by our own cut-off on what a further molecule gains, and a missing molecule's site is as it was before the inhibitor came. Further bonds, cross-links and reactions of a molecule's leftover ligands are left out, and only a few sorts of loss were searched. A form that has given off a by-product is assumed not to return, though on a hydroxylated oxide it might, by taking a neighbouring OH's proton.", "the_inhibitor's_fate": {"Co(0001)": {"note": "These leave out its decomposition, which has no calculated rate.", "r²SCAN+rVV10": ["stays unless it decomposes", "has no known fate (its layer's energies and a lone molecule's disagree)", "doesn't stay"], "rev-vdW-DF2": ["has no known fate (its layer's energies and a lone molecule's disagree)", "doesn't stay", "doesn't stay"], "optB88-vdW": ["stays only if its by-product can't return", "doesn't stay", "doesn't stay"]}, "SiO₂": {"r²SCAN+rVV10": ["reacts too slowly to stay", "reacts too slowly to stay", "reacts too slowly to stay"], "rev-vdW-DF2": ["reacts too slowly to stay", "reacts too slowly to stay", "reacts too slowly to stay"], "optB88-vdW": ["stays", "stays", "reacts too slowly to stay"], "HSE06-D3(BJ)": ["reacts too slowly to stay", "reacts too slowly to stay", "reacts too slowly to stay"], "ωB97M-V": ["reacts too slowly to stay", "reacts too slowly to stay", "reacts too slowly to stay"]}}, "log10_of_the_precursor's_uptake_on_Co(0001)_over_that_on_SiO₂": {"without the inhibitor": {"r²SCAN+rVV10": [1.0, 1.8, 2.2], "rev-vdW-DF2": [2.0, 2.5, 2.8], "optB88-vdW": [0.0, 0.4, 1.0], "spread": [2.0, 2.1, 1.8]}}, "at_400_C": {"the inhibitor": "By r²SCAN+rVV10, on Co(0001) the inhibitor has no known fate (its layer's energies and a lone molecule's disagree), and on SiO₂ it reacts too slowly to stay. On SiO₂ the inhibitor would react in about 10^3.2 s, so a longer dose or a slightly lower barrier would leave some of it. By rev-vdW-DF2 and optB88-vdW, on Co(0001) it doesn't stay. By optB88-vdW, on SiO₂ it stays.", "without the inhibitor": "By r²SCAN+rVV10, on Co(0001) the precursor binds by 4.7 eV and stays, and is assumed to be taken up at every collision, which is an upper limit, as any barrier on its way in is left out. On Co(0001) its bound state already has a bond far longer than in the gas, and so is partly reacted. On SiO₂ the precursor is taken up by reacting (O–H* + MoCl₅ → O–MoCl₄* + HCl), at about 10^2 s⁻¹. On SiO₂ that reaction may have an easier way than the one that is given, so the rate may be too low. Its calculated uptake is at least tenfold faster on Co(0001) by r²SCAN+rVV10 and rev-vdW-DF2, but within tenfold on the two by optB88-vdW. It's over 1 s⁻¹ on both by all 3 methods."}}, "run_times": {"about": "Measured hours of all the calculations that this pair draws on, most of which other records share. A card is a GPU.", "programs": ["dft", "dft", "PET-MAD-S 1.6.0", "PET-OMat-S 1.0.0", "simple-dftd3 1.7"], "r²SCAN+rVV10": {"core_hours": 4480.44}, "rev-vdW-DF2": {"core_hours": 186.88}, "optB88-vdW": {"core_hours": 169.83}, "HSE06-D3(BJ)": {"core_hours": 1.59, "card_hours": 0.29}, "ωB97M-V": {"core_hours": 0.5, "card_hours": 0.23}, "searches, and other runs": {"core_hours": 847.67, "card_hours": 0.19}}}